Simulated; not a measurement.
{"fragment": "OCHCHCO", "formula": "C3H2O2", "face": "Co(0001)", "about": "Part of a network of reactions for the thermal atomic layer deposition of Co on itself. The slab was cut from the crystal at rev-vdW-DF2's lattice (a = 2.478, c = 4.003 Å), and is 6.0 Å thick, with its lowest 50% of atoms held. It's a magnet in rev-vdW-DF2, with up to 1.7 μB on an atom, and the learned potentials that proposed its structures take no spin. In rev-vdW-DF2's tests of this slab with Cl, CO and an adatom, a finer k-mesh than the energies' moved an energy of adsorption by up to 0.02 eV (1.2%), a wider cell (where the site was the same) by 0.01 eV (0.7%), and more held layers by 0.02 eV (0.9%), where the percentages are of those energies' mean size. r²SCAN+rVV10 makes the clean slab a stronger magnet than rev-vdW-DF2 does (1.80 μB an atom against 1.67), and can stand apart on it: counted from CH₄ and H₂, it puts a C atom 0.67 eV higher, against at most 0.13 on the pure metals without spin.", "method": "Plane-wave PAW DFT. rev-vdW-DF2 made the structures and vibrations, from starts that learned potentials proposed, and r²SCAN+rVV10, optB88-vdW and RPBE are single points on those structures. optB88-vdW is close kin to rev-vdW-DF2, so their agreement shows little, and RPBE has no dispersion, so it binds large fragments too weakly. A star marks what is adsorbed. Each fragment is alone in its cell on a clean face, where a film that grows is crowded and rough. Energies are electronic, with no zero-point energy unless they say so. The slab is Co64, with its lowest 32 atoms held, in a cell of 0.85 nm² by 22.5 Å, with a dipole correction. Its k-mesh is 2×2 shifted for structures and 3×3 shifted for energies, which are extrapolated from a Gaussian smearing of 0.2 eV. Each energy had a search for lower electronic states. rev-vdW-DF2's also tested for a magnet, and the other methods have spin only where it found one. Free molecules and solids were relaxed in rev-vdW-DF2 too, in cells and meshes of their own, and each method has one cutoff for them and the slab. Atoms count as bonded within 1.22 times the sum of their covalent radii plus 0.1 Å, and hollows of different stacking aren't told apart. Wavenumbers are with the slab held still, so by the reduced mass the stretch of a bond to one of its atoms is too low, by up to about half where that atom is much the lighter.", "search": "The learned potential PET-MAD relaxed 112 starts, which were made by docking it at random sites. It then tried 96 changes to the lowest. Another learned potential relaxed 144 more starts. DFT relaxed 5 of the proposed structures.", "known_errors": ["Against 9 binding energies of H, O and small molecules on Ru, Rh and Ir, derived from measurements, the mean absolute error was 0.33 eV (29% of the mean size) in rev-vdW-DF2, 0.49 (43%) in r²SCAN+rVV10, 0.33 (29%) in optB88-vdW and 0.29 (25%) in RPBE. In rev-vdW-DF2, all of them were too strong. RPBE's error is mostly that of NH₃ and two alkanes, which it binds too weakly or not at all. In rev-vdW-DF2, 7 differences between them of over 0.2 eV (0.61 on average) were 25% off, and 100% had the right sign. So rev-vdW-DF2 missed our pass mark (0.2 eV and 25%, with differences under 50% off and 85% right in sign). Trends between faces are barely tested. No measured case had a halogen, a precursor or a large ligand, or was on Mo or a compound.", "A random 75 early fragments were searched again, about three times as hard and from another seed. In rev-vdW-DF2 that found a state over 0.1 eV lower (3% of a mean formation energy) in 6 of them, by at most 0.8 eV. The larger ones among them had had about 50 to 65 starts on PET-MAD, where later ones have 112."], "first_starts_that_became_something_else_on_PET-MAD": {"OCCHCO* + H*": 4, "CHCHO* + CO*": 2}, "adsorption_energy_eV": {"reaction": "OCHCHCO(g) → OCHCHCO*", "rev-vdW-DF2": -2.09, "r²SCAN+rVV10": -2.39, "optB88-vdW": -2.01, "RPBE": -0.44, "range": "1.95 eV, 113% of their mean size (0.38 eV without RPBE)", "signs": "agree"}, "formation_energy_eV": {"reaction": "2 H2O(g) + 3 CH4(g) → OCHCHCO* + 7 H2(g)", "rev-vdW-DF2": 3.9, "r²SCAN+rVV10": 4.33, "optB88-vdW": 3.83, "RPBE": 5.79, "range": "1.96 eV, 44% of their mean size (0.50 eV without RPBE)", "signs": "agree"}, "desorption": {"about": "Whole, by detailed balance with an ideal gas, assuming that every collision sticks with no barrier, on 15 sites a nm². It may react sooner. The adsorbate's atoms vibrate harmonically on a rigid slab, with imaginary modes and those under 50 cm⁻¹ raised to that, which understates the entropy of what is loosely bound.", "°C": [200, 300, 400], "rev-vdW-DF2_zero_point_change_on_adsorbing_eV": 0.03, "free_energy_of_adsorption_at_10_Pa_eV": {"rev-vdW-DF2": [-0.63, -0.33, -0.03], "r²SCAN+rVV10": [-0.93, -0.63, -0.34], "optB88-vdW": [-0.56, -0.25, 0.04]}, "log10_rate_constant_per_s": {"rev-vdW-DF2": [-2.7, 1.0, 3.7], "r²SCAN+rVV10": [-6.0, -1.6, 1.4], "optB88-vdW": [-1.9, 1.7, 4.2], "range": [4.1, 3.3, 2.8]}, "unbound_at_this_structure_or_too_weakly_bound_for_a_rate_in": ["RPBE"]}, "in_rev-vdW-DF2": {"bonded": "O to 2 Co (×2); C to 3 Co; C to 1 Co (×2)", "bonds_to_the_slab_Å": {"O1–Co(s)": [2.05, 2.13], "C2–Co(s)": [1.86, 2.22, 2.26], "C3–Co(s)": [2.15], "C5–Co(s)": [2.22], "O7–Co(s)": [1.98, 2.08]}, "own_bonds_Å": {"O1–C2": 1.34, "C2–C3": 1.43, "C3–H4": 1.1, "C3–C5": 1.41, "C5–H6": 1.1, "C5–O7": 1.34}, "bader_charge_e": -1.23, "bader_charges_e": {"O1": -1.03, "C2": 0.32, "C3": -0.1, "H4": 0.07, "C5": 0.53, "H6": 0.06, "O7": -1.08}, "work_function_eV": {"clean": 5.21, "with_it": 4.81}, "d_band_centre_of_the_bonded_atoms_when_clean_eV": -1.39, "moment_of_the_cell_μB": {"clean": 106.89, "with_it": 105.66}, "largest_move_of_a_slab_atom_Å": 0.19, "wavenumbers_cm-1": "97 146 195 206 257 309 342 376 437 536 705 800 888 953 1097 1171 1237 1375 1407 3002 3033", "poses_and_their_eV_above_it_on_the_structures_mesh": [["O to 2 Co (×2); C to 3 Co; C to 1 Co (×2)", 0.0], ["O to 2 Co; C to 3 Co; O to 3 Co", 0.09], ["O to 1 Co (×2); C to 3 Co (×2); C to 1 Co; H to 1 Co", 0.09], ["O to 1 Co; C to 3 Co; C to 1 Co (×2); O to 2 Co", 0.18]], "structure_Å": "O1 0.00 0.00 1.71; C2 -1.32 0.07 1.47; C3 -2.19 -0.79 2.20; H4 -1.72 -1.55 2.83; C5 -3.60 -0.86 2.12; H6 -4.08 -1.67 2.69; O7 -4.45 0.07 1.66; Co(s) -0.16 -1.12 0.00; Co(s) 0.95 1.06 0.13; Co(s) -1.54 1.16 -0.02; Co(s) -2.64 -1.18 0.14; Co(s) -5.21 -1.03 0.07; Co(s) -3.98 1.13 0.06"}, "run_times": ["a search for a fragment's poses with the learned potential PET-MAD (71 atoms): 648 s on 16 vCPUs (AMD EPYC).", "relaxations with a learned potential, and not DFT (71 atoms): 19 s on one shared H100.", "rev-vdW-DF2 relaxation of a slab, 6 runs (64 to 71 atoms): 82 to 555 s each on 16 vCPUs (AMD EPYC, Intel Xeon).", "rev-vdW-DF2 single point on a slab, with a search for lower electronic states, 4 runs (64 to 71 atoms): 138 to 294 s each on 16 vCPUs (Intel Xeon).", "r²SCAN+rVV10 single point on a slab, with a search for lower electronic states, 2 runs (64 to 71 atoms): 241 to 457 s each on 16 vCPUs (AMD EPYC, Intel Xeon).", "optB88-vdW single point on a slab, with a search for lower electronic states, 2 runs (64 to 71 atoms): 277 to 531 s each on 16 vCPUs (Intel Xeon).", "RPBE single point on a slab, with a search for lower electronic states, 2 runs (64 to 71 atoms): 124 to 189 s each on 16 vCPUs (AMD EPYC, Intel Xeon).", "rev-vdW-DF2 force constants of an adsorbate by finite differences in the DFT code, 2 runs (71 atoms): 338 to 1,246 s each on 16 vCPUs (AMD EPYC, Intel Xeon)."]}